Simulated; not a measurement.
{"formula": "Ge3Si13", "space_group": "P1", "property": "vacancy", "of": {"defect": "Si vacancy", "site": ["Si", "1a", 0.8734, 0.6217, 0.1282], "charge": 0}, "method": {"name": "r²SCAN supercell, relaxed in a fixed cell", "program": "dft", "known_error": "In 25 pure metals the vacancy's energy was 0.3 eV from the measured one on average and up to 1.1 eV off, and five vacancies other than O's in compounds with a gap were 0.2 to 1.1 eV too low; no alloy or metallic compound was checked, and of magnetic compounds only two oxides, whose O vacancies were 0.3 and 0.9 eV too high."}, "notes": ["It is in a supercell of 96 atoms that repeats every 12.3 Å.", "Only the neutral defect was calculated, though in a crystal with a gap a charged one may cost less.", "An element's sites are numbered in the order in which the structure lists them."], "caution": "Some of these results are doubtful; see the notes after them.", "structure": {"cell": {"a": 6.714, "b": 8.667, "c": 12.257, "alpha": 106.43, "beta": 90, "gamma": 104.97}, "sites": [["Ge", "1a", 0, 0, 0], ["Ge", "1a", 0.0032, 0.497, 0.2536], ["Ge", "1a", 0.1283, 0.8701, 0.1274], ["Ge", "1a", 0.1905, 0.0639, 0.3193], ["Ge", "1a", 0.3793, 0.6246, 0.8759], ["Ge", "1a", 0.8143, 0.4341, 0.9385], ["Si", "1a", 0.0653, 0.1853, 0.6891], ["Si", "1a", 0.0655, 0.6875, 0.4431], ["Si", "1a", 0.13, 0.3708, 0.8758], ["Si", "1a", 0.1901, 0.5599, 0.5647], ["Si", "1a", 0.2516, 0.7503, 0.7496], ["Si", "1a", 0.2558, 0.2512, 0.0017], ["Si", "1a", 0.3173, 0.9346, 0.4436], ["Si", "1a", 0.3197, 0.4359, 0.189], ["Si", "1a", 0.3789, 0.1247, 0.6286], ["Si", "1a", 0.4431, 0.3147, 0.3156], ["Si", "1a", 0.4449, 0.8107, 0.0662], ["Si", "1a", 0.5025, 0.9987, 0.7522], ["Si", "1a", 0.5033, 0.4998, 0.5024], ["Si", "1a", 0.5612, 0.1819, 0.9396], ["Si", "1a", 0.566, 0.6866, 0.1912], ["Si", "1a", 0.6273, 0.3732, 0.626], ["Si", "1a", 0.6268, 0.8721, 0.3786], ["Si", "1a", 0.6854, 0.0616, 0.0664], ["Si", "1a", 0.6932, 0.5614, 0.8108], ["Si", "1a", 0.7492, 0.2452, 0.2538], ["Si", "1a", 0.7527, 0.7488, 0.5031], ["Si", "1a", 0.8139, 0.937, 0.6888], ["Si", "1a", 0.8719, 0.123, 0.3798], ["Si", "1a", 0.8734, 0.6217, 0.1282], ["Si", "1a", 0.9395, 0.8102, 0.8105], ["Si", "1a", 0.9394, 0.3113, 0.5655]], "relaxed_in": "r²SCAN", "starting_structure": "a calculated one from the Open Quantum Materials Database"}, "values": {"formation_energy_with_its_atom_put_in_its_element_eV": 3.41, "the_same_with_no_atom_moved_eV": 3.77, "element_as": "Si (space group Fd-3m)", "change_of_net_moment_muB": 0.0}, "ground_state": {"method": "r²SCAN", "program": "dft", "energy_above_hull_meV_per_atom": 5, "magnetic_order": "none"}, "notes_on_the_results": {"notes": ["Of the sites that DFT relaxed, the cheapest is Si24.", "Relaxing moves the nearest atoms: 1 Si by 0.19 Å inwards; 3 Ge by 0.27 Å inwards on average. The distances that shorten by 0.4 Å or more, to under 3.6 Å, are 1 Ge–Ge from 3.88 to 3.13 Å and 1 Ge–Si from 3.89 to 3.25 Å.", "The crystal's gap in r²SCAN is 0.75 eV, and the vacancy leaves 4.0 empty states in it, about 0.5 eV above the valence band (from −0.2 to 0.6 eV in this cell).", "A learned potential (PET-OMat) gave DFT its first guesses, and found no other low minimum by pushing the atoms around this vacancy. From the undistorted crystal, DFT reached the same energy. Also relaxed: Si11, 0.17 eV higher (its largest move is Ge's 0.44 Å and its shortest new contact is Ge–Si at 3.08 Å); Si3, 0.25 eV higher (its largest move is Ge's 0.43 Å and its shortest new contact is Ge–Si at 3.06 Å); Si19, 0.27 eV higher (its largest move is Si's 0.38 Å and its shortest new contact is Si–Si at 3.10 Å); Si18, 0.31 eV higher; Si14, 0.33 eV higher; Si10, 0.38 eV higher; Si25, 0.39 eV higher; Si6 from the undistorted crystal, 0.39 eV higher; Si23, 0.39 eV higher; Si6 from its first guess, 0.42 eV higher; Si7, 0.42 eV higher; Si20, 0.44 eV higher; and 17 more. Si16 doesn't count, since on relaxing a neighbour moves into the vacancy.", "The crystal lies above a mixture that has elemental Si, so Si's chemical potential in it may be above the element's, which would raise the energy by as much.", "The remaining notes are on the crystal's structure and ground state.", "At its size, the gap in r²SCAN is typically 20 to 40% too narrow, by our tests, and can be under half the real one."]}, "run_times": {"this_property": ["The learned potential PET-OMat, relaxations of a supercell with a vacancy (95 atoms, 26 defect positions): 6.2 min on 16 vCPUs (AMD EPYC).", "r²SCAN relaxation in a fixed cell, 59 runs (8 k-points): from 35 s (96 atoms, 4 steps) to 3.6 min (95 atoms, spin-polarised, 7 steps) on 16 vCPUs (AMD EPYC), summing to 85 min.", "r²SCAN single point, 137 runs: from 13 s (32 atoms, 24 k-points) to 3.1 min (95 atoms, 8 k-points, spin-polarised) on 16 vCPUs (AMD EPYC), summing to 2.9 h.", "Together these used 71 vCPU-hours.", "Its runs, timed or not, include those on the perfect crystal, but not any shared ones behind its element's energy."]}}